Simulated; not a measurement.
{"formula": "Mg4TeSe3", "space_group": "R3m", "property": "point defect", "of": {"defect": "Se vacancy", "site": ["Se", "3a", 0, 0, 0.5547]}, "method": {"name": "r²SCAN+rVV10 supercell at one k-point, searched from several starting structures in PBEsol, corrected for its size, and set against HSE06's band edges", "program": "VASP 6.6.1, with our DFT code for the band edges and the permittivity, and pydefect 0.10.1 for the correction", "known_error": "Seven anion vacancies' levels were 0.6 eV from measured ones on average; formation energies were 0.5 eV off for Schottky and Frenkel pairs, nearly all in halides, and a like calculation of neutral oxygen vacancies was 0.8 eV off."}, "notes": ["The remaining notes are on the crystal's structure and ground state.", "The gap in r²SCAN+rVV10 is typically 20 to 30% too narrow, by our tests.", "With spin–orbit coupling a gap in r²SCAN+rVV10 is usually too narrow, so it needn't be nearer the real one than the gap without."], "caution": "Some of these results are doubtful; see the notes after them.", "structure": {"cell": {"a": 4.278, "c": 42.023}, "sites": [["Mg", "3a", 0, 0, 0], ["Mg", "3a", 0, 0, 0.2403], ["Mg", "3a", 0, 0, 0.4936], ["Mg", "3a", 0, 0, 0.7467], ["Te", "3a", 0, 0, 0.3065], ["Se", "3a", 0, 0, 0.0611], ["Se", "3a", 0, 0, 0.5547], ["Se", "3a", 0, 0, 0.8078]], "relaxed_in": "r²SCAN+rVV10", "starting_structure": "a calculated one, made by putting other elements into a structure from the Materials Project or the Crystallography Open Database and relaxing it with the learned potential PET-OMat"}, "values": {"host_band_gap_eV": 2.46, "stable_charges": [2, 0], "further_charges_may_be_stable": true, "transition_levels": [{"charges": "+2/0", "above_valence_band_eV": 1.07, "below_conduction_band_eV": 1.39}], "formation_energy_with_fermi_level_at_valence_band_top_eV": {"+2": -0.42, "+1": 0.74, "0": 1.71, "-1": 4.25, "-2": 7.42}, "formation_energy_with_fermi_level_in_mid_gap_eV": 1.71, "growth_for_these_energies": {"favours_the_defect": "most", "chemical_potentials_from_elements_at_0_K_eV": {"Se": -2.95}, "in_equilibrium_with": ["the phases into which the crystal would decompose, in its place", "elemental Mg", "solid MgSe from the Materials Project"]}, "opposite_growth": {"chemical_potentials_from_elements_at_0_K_eV": {"Se": -0.98}, "in_equilibrium_with": ["the phases into which the crystal would decompose, in its place", "solid MgSe from the Materials Project", "solid MgTe from the Materials Project", "solid MgTe₂ from the Materials Project"], "adds_to_formation_energy_eV": 1.97}, "capture_of_a_carrier": {"charge_before": 2, "captures": "electron", "zero_phonon_line_eV": 1.3, "relaxation_energy_eV": 1.03, "mean_phonon_energy_meV": 13, "huang_rhys_factor": 77.3, "classical_barrier_to_nonradiative_capture_eV": 0.02, "emission_peak_if_radiative_eV": null, "emission_width_at_300_K_eV": null}}, "ground_state": {"method": "r²SCAN+rVV10", "program": "our DFT code", "energy_above_hull_meV_per_atom": 37, "magnetic_order": "none"}, "notes_on_the_results": {"notes": ["Charges from +2 to −2 were calculated, in a supercell of 56 atoms whose images lie 11.3 Å apart. There, at one mean-value k-point, away from Γ, VASP relaxed 15 defect structures with PBEsol, and then, with r²SCAN+rVV10, the best at each charge that the defect held. A relaxation stops, often at its first step in the second functional, once it is predicted to gain under 4 meV more in the first or 8 meV in the second, and that gain is counted. One that runs out of steps may have up to 50 meV left. The size correction (after Kumagai and Oba) uses a static permittivity of 6.9. Of three sites it is on the one that is lowest at a charge of +2, by 0.28 and 0.41 eV in PBEsol. Its other charges were started only there, and on another site its levels may differ.", "Aligned by the mean electrostatic potential, HSE06's valence-band top lies 0.28 eV below r²SCAN+rVV10's, and its conduction-band bottom 0.03 eV above r²SCAN+rVV10's, whose gap is 2.15 eV with the supercell's settings. These values leave out spin–orbit coupling, which narrows the ground state's gap by 0.27 eV. Unless it is said below, a deep level stays put while those edges move, so its depth changes by that edge's shift.", "The level (+2/0) takes more than one electron at once, but there the charge +1 lies 0.09 eV higher, so near that a negative U isn't shown. No negative state was found to be stable in the gap (though the crossing (0/−1) lies only 0.08 eV inside the conduction band).", "At a charge of +2, its 4 nearest Mg (at first 2.57 to 2.60 Å away) move about 0.8 Å outwards. At a charge of 0, its 4 nearest Mg (at first 2.57 to 2.60 Å away) move about 0.3 Å inwards.", "At a charge of −2 it or the atoms near it can rearrange, but the best such structure that was found misses being stable by 0.79 eV where it comes nearest: its 4 nearest Mg (at first 2.57 to 2.60 Å away) move by 0.2 to 0.5 Å inwards.", "These energies put the crystal 37 meV per atom above its competing phases of other formulas, so it is taken as level with them, which narrows the chemical potentials' range or fixes them.", "At a charge of +2 the defect can capture an electron from the conduction-band bottom, which frees 1.30 eV. The atoms then move, by 6.7 amu^½ Å in mass-weighted distance, and give 1.03 eV to phonons, so the emission peaks at 0.27 eV. Of that relaxation, 0.09 eV is the correction for the cell's size, mostly for the ions' polarisation beyond it. The motion and its forces are only those within the cell. By the forces that set off that motion, the phonons' mean energy is 13 meV, and so the Huang–Rhys factor is 77. That makes the band 0.28 eV wide at half its height in the cold, and 0.55 eV at 300 K. The two states' parabolas cross 0.02 eV up, which is the classical barrier to capture without light. Any error in HSE06's gap passes into these energies. This capture is at the level (+2/+1), 1.16 eV above the valence-band top and 1.30 eV below the conduction-band bottom. That isn't among the levels above, since the state at a charge of +1 misses being stable by 0.09 eV where it comes nearest. In that state, with one unpaired electron and 58% of the atoms' spin on four Mg and four Se, its 4 nearest Mg (at first 2.57 to 2.60 Å away) move by up to 0.3 Å outwards. Stiff modes rule the phonons' mean energy, so the Huang–Rhys factor is a lower bound. By these energies so much of what the capture frees goes to phonons that it would hardly give light, so its peak and width are only for information. In our tests in GaN, this method's emission peaks were 0.15 to 0.9 eV too low.", "With the Fermi level at the conduction-band bottom, Te on Se's site and a distant vacancy of Te together cost 0.6 eV less, so there this vacancy may turn into such a pair.", "With the Fermi level less than 0.21 eV above the valence-band top its energy is below zero, so it would form until it had pushed the Fermi level back.", "HSE06 often makes so wide a gap too narrow, by a few tenths of an eV or, in the widest, by over 2 eV, so levels may lie further from one edge or both than is given, and one just inside the true gap may be missed. The edges' error also passes into the formation energies of charged states, and of those with a shallow or localised carrier."]}, "run_times": {"this_property": ["Our DFT code, r²SCAN single point, 2 runs (8 atoms): 5 s (49 k-points) and 6 s (196 k-points) on 4 vCPUs (AMD EPYC 9R45).", "Our DFT code, r²SCAN single point with band energies, 3 runs (8 atoms): from 6 s (49 k-points, bands at 8 k-points) to 15 s (49 k-points, bands at 41 k-points) on 4 vCPUs, summing to 30 s.", "Our DFT code, HSE06 single point with band energies (8 atoms, 49 k-points, bands at 1 k-point): 48 s on 16 vCPUs (Intel Xeon).", "Our DFT code, r²SCAN DFPT Γ-point phonons, permittivity and Born charges with their ground state (8 atoms, 100 k-points, further k-points of its own for the field's response): 5 s on one H100 GPU.", "pydefect, finite-size charge corrections, 18 runs: 2 to 3 s each on 4 vCPUs (AMD EPYC), summing to 44 s.", "Its runs, timed or not, include those on the perfect crystal, and any on an element, but not those behind its hull of competing phases."]}}